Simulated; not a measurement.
{"formula": "Ba2MnWO6", "space_group": "Fm-3m", "property": "refractive index and optical absorption", "method": {"name": "r²SCAN+U by independent particles, moved to HSE06's gap, without excitons, local fields, phonons or spin–orbit coupling", "program": "dft", "known_error": "We have no test on magnets, and in our tests on 54 other crystals with direct gaps over 1.2 eV, it missed the refractive index measured below the gap by 3% on average."}, "notes": ["In a magnet one shift for all transitions is crude, and those within an ion's own shell, which colour many such crystals, are missing. If p, d or f levels of W form a band edge, spin–orbit coupling mixes them, which can brighten a weak or forbidden transition, though not one that parity forbids, and can shrink the spread between polarisations.", "The onsets share the error of HSE06's gap. In our tests on 44 magnetic insulators of 3d metals, HSE06 missed the measured gap, mostly an edge of absorption, by 0.7 eV on average, and was usually too wide.", "The remaining notes are on the crystal's structure and ground state.", "In our tests on oxides of divalent Mn or Ni, the gap in r²SCAN with a U was mostly too narrow, by up to 1.8 eV.", "r²SCAN+U can choose the wrong magnetic order, or give one to a crystal that really has none."], "caution": "Some of these results are doubtful; see the notes after them.", "structure": {"cell": {"a": 8.222}, "sites": [["Ba", "8c", 0.25, 0.25, 0.25], ["Mn", "4a", 0, 0, 0], ["W", "4b", 0.5, 0.5, 0.5], ["O", "24e", 0.2656, 0, 0]], "relaxed_in": "r²SCAN+U (U = 1.7 eV on Mn and 3 eV on W)", "starting_structure": "a calculated one from the Materials Project"}, "values": {"refractive_index_at_long_wavelengths": 2.13, "electronic_permittivity": 4.53, "refractive_index_at_589_nm": 2.19, "abbe_number": 24, "onset_of_direct_absorption_at_1_per_μm_eV": 3.46, "onset_above_band_gap_eV": 0.19, "onset_of_direct_absorption_at_10_per_μm_eV": 4.77, "direct_absorption_at_589_nm_per_μm": 0, "efficiency_of_an_ideal_solar_cell_0.5_μm_thick_by_direct_absorption_percent": 1.4}, "ground_state": {"method": "r²SCAN+U", "program": "dft", "energy_above_hull_meV_per_atom": 0, "magnetic_order": "antiferromagnetic"}, "notes_on_the_results": {"notes": ["Every transition is moved up by 0.85 eV, which makes the least direct gap 3.28 eV, as in HSE06. That is also its band gap.", "The transition across r²SCAN+U's least direct gap is forbidden or nearly so: its Kane energy 2|p|²/m is under 0.01 eV. The first transition at that point whose mean Kane energy is 1 eV or more lies 1.94 eV higher.", "Some polarisation reaches 1 per μm at 3.45 eV, and at 3.54 eV all of them do, a spread of 0.09 eV.", "Up to 10 eV, the mean ε₂, smoothed, has peaks of 0.58 at 3.9 eV, 8.7 at 6.0 eV, 3.1 at 7.0 eV and 5.3 at 9.5 eV.", "The order of its spins splits polarisations that the given structure makes alike, so the spread of the onsets is unsure, and the birefringence may owe something to that order."]}, "run_times": {"this_property": ["HSE06 single point with band energies (20 atoms, 36 k-points, bands at 1 k-point, spin-polarised): 2.3 min on 16 vCPUs (AMD EPYC).", "r²SCAN+U single point with independent-particle optics, 2 runs (20 atoms, 256 k-points, spin-polarised): 30 s (1 k-point for the optics, 69 empty bands) and 13 min (100 empty bands) on 16 vCPUs (AMD EPYC).", "Together these used 4.2 vCPU-hours."]}}